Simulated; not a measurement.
{"formula": "PdAl4Si", "space_group": "R-3m", "property": "electric field gradients and quadrupole couplings", "method": {"name": "r²SCAN", "program": "our DFT code", "known_error": "In our tests on 74 crystals, 83 quadrupole couplings of various elements lay typically 10% from the measured ones, and within 25% four times in five, though small ones can be far off."}, "notes": ["The gradients are for atoms at rest. Vzz is the tensor's principal value of largest size. A coupling is the size of eQVzz/h, for the isotope's tabulated quadrupole moment Q (Stone, IAEA, INDC(NDS)-0833, 2021). A site's number counts its element's sites in the structure's order.", "The gradient at Pd is what is left of large parts that cancel. In our repeats of gradients over 0.3 × 10²¹ V/m² that passed our other checks, our DFT code's and VASP's sizes differed by over a quarter at 3 of 36 sites of Pd and 12 of 55 of Pt."], "caution": "Some of these results are doubtful; see the notes after them.", "structure": {"cell": {"a": 4.222, "c": 20.371}, "sites": [["Pd", "3a", 0, 0, 0], ["Al", "6c", 0, 0, 0.1209], ["Al", "6c", 0, 0, 0.3694], ["Si", "3b", 0, 0, 0.5]], "relaxed_in": "r²SCAN", "starting_structure": "a calculated one from the Materials Project"}, "values": {"sites": {"Pd": {"Vzz_1e21_V_per_m2": 1.58, "asymmetry": 0.0, "isotope": "105Pd", "quadrupole_coupling_size_MHz": 25.2, "highest_NQR_line_MHz": 7.55}, "Al1": {"Vzz_1e21_V_per_m2": -2.67, "asymmetry": 0.0, "Vzz_axis": "along c (towards a neighbouring Pd)", "isotope": "27Al", "quadrupole_coupling_size_MHz": 9.45, "highest_NQR_line_MHz": 2.83}, "Al2": {"Vzz_1e21_V_per_m2": 2.44, "asymmetry": 0.0, "Vzz_axis": "along c (towards a neighbouring Si)", "isotope": "27Al", "quadrupole_coupling_size_MHz": 8.66, "highest_NQR_line_MHz": 2.6}, "Si": {"Vzz_1e21_V_per_m2": -1.86, "asymmetry": 0.0}}}, "ground_state": {"method": "r²SCAN", "program": "our DFT code", "energy_above_hull_meV_per_atom": 28, "magnetic_order": "none"}, "notes_on_the_results": {"notes": ["By Löwdin's projections, Al1's p orbital along the axis of Vzz holds 0.76 electrons, and the two across it 0.57 each on average; Al2's p orbital along the axis of Vzz holds 0.58 electrons, and the two across it 0.76 each on average. These counts move charge from anions to cations, so they compare only between sites with like neighbours, and to about 0.03 electron. In our tests an imbalance of under 0.2 electron followed the gradient poorly.", "At Pd and Si, a coarser mesh of k-points may change the gradient by up to a quarter, or by 0.04 × 10²¹ V/m² where it is small.", "The remaining notes are on the crystal's structure and ground state.", "Another structure of this formula, one built by analogy with a form of PdGaAl₄, in space group I4_1/amd, lies 24 meV per atom below the crystal."]}, "run_times": {"this_property": ["Our DFT code, r²SCAN single point with electric field gradients (6 atoms, 4,000 k-points): 7 s on 16 vCPUs (AMD EPYC).", "Our DFT code, r²SCAN single point with electric field gradients (6 atoms, 2,048 k-points): 9 s on 4 vCPUs (AMD EPYC).", "Our DFT code, r²SCAN single point (6 atoms, 864 k-points): 8 s on 4 vCPUs (AMD EPYC).", "Together these used 3.0 vCPU-minutes."]}}